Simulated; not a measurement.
{"formula": "Sc4Rh", "space_group": "I4/m", "property": "magnetic ground state among collinear orders", "method": {"name": "r²SCAN", "program": "dft", "known_error": "On metals with no moment on V to Ni or in an f shell in our tests, it told rightly whether a magnet has a net moment or is an antiferromagnet in 4 of 7, gave moments to 7 of 18 that have no magnetic order, and made weak magnets' moments several times too large. Its competing phases and elements may have used any of our builds. Put on one zero, their energies agreed within 0.13 meV per atom in nine of ten, but about one magnetic run in fifty ended in another state."}, "notes": ["The moments are spins alone, and a site's is that within a sphere whose radius is about 0.4 of its atom's shortest bond."], "caution": "Some of these results are doubtful; see the notes after them.", "structure": {"cell": {"a": 8.063, "c": 3.322}, "sites": [["Sc", "8h", 0.2361, 0.422, 0], ["Rh", "2a", 0, 0, 0]], "relaxed_in": "r²SCAN", "starting_structure": "a calculated one from the Alexandria database"}, "values": {"magnetic_order": "antiferromagnetic", "kind_of_order_is_decided_in_this_method": true, "net_moment_μB_per_formula_unit": 0.0, "site_moments_μB": {"Sc": [0.15, -0.15]}, "list_of_orders": [{"order": "weak moments", "energy_meV_per_magnetic_atom": -12.8}, {"order": "no moments", "energy_meV_per_magnetic_atom": 0}]}, "ground_state": {"method": "r²SCAN", "program": "dft", "energy_above_hull_meV_per_atom": 46}, "notes_on_the_results": {"notes": ["By their coarse meshes of k-points, the list's energies can be several meV off.", "Spins are opposed in all of the Sc–Sc pairs at 3.14 Å and in all at 3.24 Å. Only some starts reach its moments, and DFT often gives such a metal moments that the real one lacks, so this one's may not be real.", "This is the lowest state found from eight collinear starts. The list's distances and energies, per Sc, are from rougher runs with fewer k-points, on the structure relaxed from parallel spins. With the two compared states relaxed and with the full k-points, this state lies 15.1 meV per Sc below the state without moments."]}}